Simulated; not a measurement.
{"formula": "Ga2TeSeS", "space_group": "Cc", "property": "orbital make-up of the electronic states", "method": {"name": "r²SCAN+rVV10, with Löwdin's projections of the states", "program": "our DFT code", "known_error": "In our tests on 61 crystals, our DFT code and VASP agreed within 0.05 eV on a centre and 1 point on a share nine times in ten, but another choice of orbitals often changes a share by 10 to 60% of itself, and typically moves a centre by 0.1 eV, or by 0.3 for an early metal's d and 0.7 for a metal's p."}, "notes": ["Our DFT code projects the states on free atoms' orbitals, made orthogonal by Löwdin's method, and our own script averages over energy, so counts and shares are approximate.", "A shell's centre is the mean energy of the middle 80% of its filled states, over all its element's atoms, and its marks are the means around their 10% and 90% points. Its count includes its share of the bonds, so a formally empty shell has one too.", "Energies are from the valence-band top, and states are counted down to −17 eV. A shell may have gaps between its marks, so its centre is a mean and needn't be a level. Weight in a distant band can pull a mark far out, and the centre too.", "The shares of the highest filled and the lowest empty state are means over any states that are degenerate with them. Those within 0.3 eV can differ, since a flatter band nearby can outweigh that state.", "The rest of the states lies in shells that aren't named, such as most elements' outer s, or in no orbital, as between the atoms.", "These states are calculated without spin–orbit coupling, which would split Se 4p and Te 5p.", "The remaining notes are on the crystal's structure and ground state.", "The gap in r²SCAN+rVV10 is typically 20 to 30% too narrow, by our tests."], "structure": {"cell": {"a": 11.679, "b": 7.116, "c": 7.424, "beta": 120.84}, "sites": [["Ga", "4a", 0, 0.0506, 0], ["Ga", "4a", 0.1727, 0.393, 0.5125], ["Te", "4a", 0.0193, 0.4083, 0.106], ["Se", "4a", 0.2068, 0.1002, 0.6764], ["S", "4a", 0.3682, 0.4356, 0.133]], "relaxed_in": "r²SCAN+rVV10", "starting_structure": "a calculated one from the Open Quantum Materials Database"}, "values": {"filled_shells": {"Ga 4s": {"electrons_per_atom": 1.0, "centre_eV": -7.34, "lower_mark_eV": -13.2, "upper_mark_eV": -4.0}, "Ga 4p": {"electrons_per_atom": 1.8, "centre_eV": null, "lower_mark_eV": null, "upper_mark_eV": -1.6}, "Te 5s": {"electrons_per_atom": 1.7, "centre_eV": -10.85, "lower_mark_eV": -12.0, "upper_mark_eV": -5.6}, "Te 5p": {"electrons_per_atom": 4.2, "centre_eV": -2.42, "lower_mark_eV": -5.7, "upper_mark_eV": -0.8}, "Se 4p": {"electrons_per_atom": 4.5, "centre_eV": -2.07, "lower_mark_eV": -5.2, "upper_mark_eV": -0.4}, "S 3p": {"electrons_per_atom": 4.5, "centre_eV": -3.49, "lower_mark_eV": -6.6, "upper_mark_eV": -1.4}}, "shares_within_0.3_eV_of_the_valence_band_top_percent": {"Se 4p": 71, "Te 5p": 17, "S 3p": 6, "Ga 4p": 3, "Ga 4s": 1, "the rest": 2}, "shares_within_0.3_eV_of_the_conduction_band_bottom_percent": {"Ga 4s": 38, "Te 5p": 14, "Ga 4p": 13, "Se 4p": 10, "S 3p": 10, "Te 5s": 2, "the rest": 13}, "shares_of_the_highest_filled_state_percent": {"Se 4p": 65, "Te 5p": 23, "S 3p": 8, "Ga 4s": 1, "Ga 4p": 1, "the rest": 2}, "shares_of_the_lowest_empty_state_percent": {"Ga 4s": 46, "Te 5p": 11, "Se 4p": 10, "S 3p": 9, "Te 5s": 6, "Ga 4p": 5, "the rest": 13}}, "ground_state": {"method": "r²SCAN+rVV10", "program": "our DFT code", "energy_above_hull_meV_per_atom": 45, "magnetic_order": "none"}, "notes_on_the_results": {"notes": ["Part of Ga 4p lies far down, among the s bands, which pull its lower mark down to −12.9 eV, and can pull its centre too, which comes out at −5.47 eV, so neither is given as a value."]}, "run_times": {"this_property": ["Our DFT code, r²SCAN+rVV10 single point with density of states (10 atoms, 100 k-points, 900-point k-mesh for the density of states): 58 s on 16 vCPUs (AMD EPYC)."]}}